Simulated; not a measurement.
{"formula": "SrGa4Al3", "space_group": "P4/mmm", "property": "relaxed structure and formation energy", "method": {"name": "r²SCAN", "program": "dft", "known_error": "On alloys and other crystals with few anions or none in our tests, it missed measured formation enthalpies by 0.05 eV per atom and volumes by 1.5% on average. Its competing phases and elements may have used any of our builds. Put on one zero, their energies agreed within 0.13 meV per atom in nine of ten, but about one magnetic run in fifty ended in another state."}, "notes": ["A learned potential took the relaxation's first steps, and DFT finished it. No distortion of lower symmetry was looked for, except any that an order of spins or orbitals brings, so the crystal may be unstable against one.", "The hull is built from a list of measured and predicted phases of these elements, in the same method. Most of those were relaxed by a learned potential and then loosely by DFT, which in a few left the potential's cell as it was.", "The states at the Fermi level are averaged over about 0.1 eV.", "A label such as Al1 counts that element's sites, in the structure's order.", "The formation energy is relative to fcc Sr (ferromagnetic in r²SCAN, unlike the real metal; the moments lower that metal by about 8 meV per Sr atom), α-Ga and fcc Al.", "Our list of phases has no other structure of this formula, so none was compared."], "structure": {"cell": {"a": 4.678, "c": 7.622}, "sites": [["Sr", "1a", 0, 0, 0], ["Ga", "4i", 0, 0.5, 0.3281], ["Al", "1b", 0, 0, 0.5], ["Al", "2h", 0.5, 0.5, 0.1703]], "relaxed_in": "r²SCAN", "before_relaxation": {"source": "a calculated one from the Alexandria database", "space_group": "P4/mmm", "cell": {"a": 4.721, "c": 7.689}, "sites": [["Sr", "1a", 0, 0, 0], ["Ga", "4i", 0, 0.5, 0.327], ["Al", "1b", 0, 0, 0.5], ["Al", "2h", 0.5, 0.5, 0.17]]}}, "values": {"formation_energy_eV_per_atom": -0.212, "energy_above_hull_meV_per_atom": 87, "cohesive_energy_eV_per_atom": 3.2, "band_gap_eV": 0.0, "states_at_fermi_level_per_eV_per_atom": 0.27, "unenhanced_sommerfeld_coefficient_mJ_per_K2_per_mol_of_atoms": 0.64, "density_g_per_cm3": 4.46, "volume_Å3_per_atom": 20.85, "magnetic_order": "none", "dimensions_of_bonding": 3, "is_polar": false, "nearest_neighbours_Å": {"Al–Al": 2.6, "Ga–Ga": 2.62, "Ga–Al": 2.63, "Sr–Ga": 3.42}, "neighbours": {"Sr": "8 Ga at 3.42 Å and 8 Al at 3.55 Å", "Ga": "1 Ga at 2.62 Å, 4 Al (2 at 2.63 and 2 at 2.68 Å) and 2 Sr at 3.42 Å [4 more Ga at 3.31 Å]", "Al1": "8 Ga at 2.68 Å [distorted cube]", "Al2": "1 Al at 2.60 Å, 4 Ga at 2.63 Å and 4 Sr at 3.55 Å"}, "lowest_mixture_of_other_formulas": [{"formula": "SrGa4", "space_group": "I4/mmm", "share_of_atoms": 0.625, "formation_energy_eV_per_atom": -0.479, "structure_is_from": "the Materials Project"}, {"formula": "Al", "share_of_atoms": 0.375}], "energy_above_that_mixture_meV_per_atom": 87}, "notes_on_the_results": {"notes": ["No moments survive from a start with parallel spins."]}, "run_times": {"relaxation_and_ground_state": ["The learned potential PET-MAD, first guess at the structure, which DFT may not use (8 atoms): 15 s on 4 vCPUs (Intel Xeon).", "r²SCAN single point, 4 runs (8 atoms): from 8 s (75 k-points, spin-polarised) to 16 s (512 k-points) on 4 vCPUs (Intel Xeon), summing to 41 s.", "r²SCAN relaxation (8 atoms, 216 k-points, 5 steps): 10 s on 4 vCPUs (AMD EPYC).", "r²SCAN relaxation (8 atoms, 512 k-points, 3 steps): 6 s on 16 vCPUs (AMD EPYC).", "r²SCAN single point with band energies (8 atoms, 294 k-points, bands at 144 k-points): 4 s on 16 vCPUs (AMD EPYC).", "Together these used 7.1 vCPU-minutes."]}}